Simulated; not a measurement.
{"formula": "Mg2Si5N8", "space_group": "Cc", "property": "electric field gradients and quadrupole couplings", "method": {"name": "r²SCAN", "program": "dft", "known_error": "In our tests on 74 crystals, 83 quadrupole couplings of various elements lay typically 10% from the measured ones, and within 25% four times in five, though small ones can be far off."}, "notes": ["The gradients are for atoms at rest. Vzz is the tensor's principal value of largest size. A coupling is the size of eQVzz/h, for the isotope's tabulated quadrupole moment Q (Stone, IAEA, INDC(NDS)-0833, 2021). A site's number counts its element's sites in the structure's order.", "The remaining notes are on the crystal's structure and ground state.", "The gap in r²SCAN is typically 20 to 30% too narrow, by our tests."], "caution": "Some of these results are doubtful; see the notes after them.", "values": {"sites": {"Mg1": {"Vzz_1e21_V_per_m2": -2.97, "asymmetry": 0.75, "isotope": "25Mg", "quadrupole_coupling_size_MHz": 14.3, "highest_NQR_line_MHz": 3.94}, "Mg2": {"Vzz_1e21_V_per_m2": 3.17, "asymmetry": 0.88, "isotope": "25Mg", "quadrupole_coupling_size_MHz": 15.3, "highest_NQR_line_MHz": 4.12}, "Si1": {"Vzz_1e21_V_per_m2": -1.5, "asymmetry": 0.46}, "Si2": {"Vzz_1e21_V_per_m2": -2.07, "asymmetry": 0.4}, "Si3": {"Vzz_1e21_V_per_m2": -2.36, "asymmetry": 0.54}, "Si4": {"Vzz_1e21_V_per_m2": -2.39, "asymmetry": 0.69}, "Si5": {"Vzz_1e21_V_per_m2": -2.43, "asymmetry": 0.8}, "N1": {"Vzz_1e21_V_per_m2": -1.95, "asymmetry": 0.88, "Vzz_axis": "at 79° to its shortest bond (to Si)", "isotope": "14N", "quadrupole_coupling_size_MHz": 0.962, "highest_NQR_line_MHz": 0.934}, "N2": {"Vzz_1e21_V_per_m2": -2.83, "asymmetry": 0.74, "Vzz_axis": "at 86° to its shortest bond (to Si)", "isotope": "14N", "quadrupole_coupling_size_MHz": 1.4, "highest_NQR_line_MHz": 1.31}, "N3": {"Vzz_1e21_V_per_m2": -3.45, "asymmetry": 0.38, "Vzz_axis": "at 81° to its shortest bond (to Si)", "isotope": "14N", "quadrupole_coupling_size_MHz": 1.71, "highest_NQR_line_MHz": 1.44}, "N4": {"Vzz_1e21_V_per_m2": -4.21, "asymmetry": 0.16, "Vzz_axis": "at 83° to its shortest bond (to Si)", "isotope": "14N", "quadrupole_coupling_size_MHz": 2.08, "highest_NQR_line_MHz": 1.64}, "N5": {"Vzz_1e21_V_per_m2": -3.97, "asymmetry": 0.13, "Vzz_axis": "at 86° to its shortest bond (to Si)", "isotope": "14N", "quadrupole_coupling_size_MHz": 1.96, "highest_NQR_line_MHz": 1.54}, "N6": {"Vzz_1e21_V_per_m2": -3.43, "asymmetry": 0.31, "Vzz_axis": "at 79° to its shortest bond (to Si)", "isotope": "14N", "quadrupole_coupling_size_MHz": 1.7, "highest_NQR_line_MHz": 1.4}, "N7": {"Vzz_1e21_V_per_m2": -2.97, "asymmetry": 0.39, "Vzz_axis": "at 82° to its shortest bond (to Si)", "isotope": "14N", "quadrupole_coupling_size_MHz": 1.47, "highest_NQR_line_MHz": 1.24}, "N8": {"Vzz_1e21_V_per_m2": 2.35, "asymmetry": 0.27, "Vzz_axis": "at 42° to its shortest bond (to Si)", "isotope": "14N", "quadrupole_coupling_size_MHz": 1.16, "highest_NQR_line_MHz": 0.951}}}, "structure": {"cell": {"a": 14.104, "b": 5.356, "c": 9.542, "beta": 110.98}, "sites": [["Mg", "4a", 0, 0.2368, 0], ["Mg", "4a", 0.0514, 0.2595, 0.6291], ["Si", "4a", 0.0288, 0.2249, 0.3183], ["Si", "4a", 0.2192, 0.0047, 0.0171], ["Si", "4a", 0.2253, 0.3119, 0.271], ["Si", "4a", 0.3319, 0.1856, 0.823], ["Si", "4a", 0.3348, 0.4938, 0.5812], ["N", "4a", 0.0937, 0.0455, 0.4749], ["N", "4a", 0.1007, 0.3964, 0.2335], ["N", "4a", 0.2461, 0.0152, 0.3549], ["N", "4a", 0.2585, 0.2783, 0.1142], ["N", "4a", 0.2898, 0.2257, 0.6319], ["N", "4a", 0.3165, 0.4858, 0.891], ["N", "4a", 0.4561, 0.0886, 0.8958], ["N", "4a", 0.4628, 0.4819, 0.6742]], "relaxed_in": "r²SCAN", "starting_structure": "a calculated one from the Open Quantum Materials Database"}, "ground_state": {"method": "r²SCAN", "program": "dft", "energy_above_hull_meV_per_atom": 56, "magnetic_order": "none"}, "notes_on_the_results": {"notes": ["By Löwdin's projections, N3's p orbital along the axis of Vzz holds 1.70 electrons, and the two across it 1.47 each on average; N4's p orbital along the axis of Vzz holds 1.70 electrons, and the two across it 1.47 each on average; N5's p orbital along the axis of Vzz holds 1.71 electrons, and the two across it 1.48 each on average. These counts move charge from anions to cations, so they compare only between sites with like neighbours, and to about 0.03 electron. In our tests such counts followed large changes of a gradient, but not always those of about 10%.", "Where the asymmetry is near 1, Vzz's sign and axis say little."]}, "run_times": {"this_property": ["r²SCAN single point with electric field gradients (30 atoms, 120 k-points): 11 s on 16 vCPUs (AMD EPYC).", "r²SCAN single point (30 atoms, 120 k-points): 20 s on 16 vCPUs (AMD EPYC).", "Together these used 8.3 vCPU-minutes."]}}